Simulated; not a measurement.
{"material": "amorphous SiO₂/largely crystalline HfO₂ with an oxide layer of 50% Dy and 50% Mg", "family": "dipole layers between amorphous silica and largely crystalline hafnia", "design": {"dopant": "Mg", "codopant": "Dy", "share": 50}, "added_cations_1e14_per_cm2": {"Dy": 3.63, "Mg": 3.63}, "method": "Learned potentials made this structure. NEP89 quenched the two films, and PET-MAD relaxed them, and then, with every mass set to 25 u, melted the middle of the stack at 5000 K, held it at 3200 K for 4.5 ps, cooled it to 1400 K in 9 ps and then to 100 K, and relaxed it. r²SCAN in our DFT code at 500 eV (PAW, Γ point, dipole correction) then relaxed it for up to 12 steps, towards 0.12 eV/Å. Atoms tagged 0 stayed where the potentials put them, and those tagged 2 moved as one body. The undoped stacks' and crystalline oxides' values were calculated beforehand in our DFT code, with the same PAW files. A threshold shift is the vacuum step of a blank, which is the same stack with a layer of HfO₂, less this stack's. The learned potential is poor for open 4f shells, so it melted Y in place of Dy, and only the DFT relaxation tells the two apart. There Dy is trivalent, with its 4f electrons held in the core, so their levels are left out of the gap.", "check_against_measurements": "This method missed its check: for six elements, differences between mean shifts were 0.32 V off, where 0.25 was allowed and predicting no change gives 0.44. That supports a large change's direction, and not its size. The other quantities are unchecked. Measured with Dy alone, in other stacks: about −0.25 V from a 1 nm cap, of which an unknown share reached the interface (Van Elshocht et al., Journal of Vacuum Science and Technology B 27, 209, 2009).", "limits": "There is no silicon channel, gate metal or fixed charge, and the layer was put at the interface by hand. The potentials have no explicit long-range electrostatics. PET-MAD's energies favour large dipoles more than r²SCAN's do, so it probably exaggerates differences between layers. The slab's free faces can set its gap. The melt's height is fixed by an assumed volume for each oxide, which the added thickness mostly repeats.", "note": "This is one small glass. Its step scatters from glass to glass by 0.6 to 1.2 V, depending on the layer, so only the mean of many is a prediction. A state's shares are as our DFT code divides it among the atoms, and another division would give other shares.", "caution": "Some of these results are doubtful; see the notes after them.", "zero_of_the_shifts": "The blank only adds HfO₂ to HfO₂, which should shift nothing, yet its vacuum step lies 0.26 ± 0.05 V from that of the stack with no layer, for an unknown cause. So the zero of these shifts is unsure by about that much, and those from the blank were mostly more negative than the measured ones.", "threshold_shift_of_all_cells_V": {"mean": -0.388, "standard_error": 0.078, "cells": 128, "mean_from_the_stack_with_no_layer": -0.124}, "r2SCAN": {"vacuum_step_hafnia_less_silica_eV": -1.275, "slab_gap_eV": 4.186, "highest_filled_state_shares": {"O": 0.94, "Si": 0.0, "Hf": 0.03, "Dy": 0.02, "Mg": 0.01}, "lowest_empty_state_shares": {"O": 0.41, "Si": 0.0, "Hf": 0.59, "Dy": 0.0, "Mg": 0.0}, "threshold_shift_V": -0.587, "largest_force_left_eV_per_angstrom": 0.084, "dopants": {"Dy": {"effective_coordination_number": 4.67, "oxygen_bond_angstrom": 2.255, "share_of_its_oxygens_on_Si": 0.53, "share_of_its_oxygens_on_Hf": 0.42}, "Mg": {"effective_coordination_number": 4.41, "oxygen_bond_angstrom": 2.023, "share_of_its_oxygens_on_Si": 0.15, "share_of_its_oxygens_on_Hf": 0.77}}, "Si_O_Si_bridges": 42, "oxygens_on_one_Si": 12, "O_O_bonds": 0}, "structure_from_the_learned_potentials": {"cell_angstrom": [10.5, 10.5, 29.0], "elements": "O O O O Si O Si O O O O O Si O O Si Si Si O Si Si O O O Si O Si O O Si O O O Si O O O O O Si Si O O Si O O O O O Si Si O O O O O O Si Si O Si O O O Si Si O O Si O O Si O Hf Hf O O O O O O O O O O O O Hf O O Hf Hf O O O Hf Hf O O Hf O Hf Hf O Hf Hf Hf Hf O O Hf O Hf O O O O O O O O O O Hf O O O O Hf Hf Hf Hf O O O O Hf O Hf O O Hf O O Dy O O Mg O O O Dy O Mg O Mg Dy Dy Mg O O O", "tags": "010011110010000101000110111100010010000011101100100010111111000110101101212112222211122112221222111211121121112222121111211121222112122222212111111111111111111111", "positions_angstrom": [[7.958, 3.794, 7.802], [6.044, 8.452, 10.204], [5.118, 6.359, 5.502], [9.864, 5.05, 6.252], [2.915, 9.657, 9.725], [0.967, 2.857, 10.054], [4.482, 4.351, 10.281], [4.736, 10.082, 12.458], [9.252, 0.925, 7.954], [0.346, 1.408, 5.821], [4.221, 4.003, 11.781], [6.62, 9.999, 7.816], [1.799, 3.466, 8.765], [5.679, 4.941, 7.591], [5.818, 0.955, 5.643], [8.17, 8.886, 14.301], [1.825, 1.175, 6.498], [6.146, 6.859, 10.728], [1.164, 7.209, 6.709], [4.845, 2.131, 6.194], [5.746, 4.946, 5.958], [6.086, 3.394, 9.897], [8.2, 3.454, 11.352], [1.703, 10.051, 6.504], [0.964, 1.318, 10.698], [4.978, 7.338, 12.182], [9.646, 7.184, 12.423], [9.313, 5.574, 12.63], [5.318, 7.782, 7.832], [0.31, 5.913, 7.283], [3.46, 8.271, 6.157], [2.249, 0.578, 10.034], [8.858, 8.914, 8.983], [5.643, 9.071, 8.765], [2.993, 8.736, 11.055], [2.117, 8.838, 8.583], [7.311, 4.863, 5.494], [4.976, 3.59, 5.442], [1.847, 2.175, 7.786], [2.095, 8.552, 6.984], [8.99, 7.362, 9.482], [7.547, 1.933, 15.187], [7.716, 1.044, 10.004], [9.296, 1.217, 6.324], [9.459, 9.893, 14.454], [3.33, 3.882, 9.254], [4.357, 10.012, 9.083], [9.771, 6.56, 8.309], [7.581, 6.632, 9.789], [6.4, 3.652, 8.275], [5.002, 7.804, 6.232], [8.697, 2.614, 5.748], [9.886, 7.388, 10.836], [8.28, 0.032, 5.775], [1.06, 1.208, 12.289], [6.835, 9.796, 14.334], [5.022, 5.851, 10.019], [8.936, 0.088, 9.295], [7.15, 2.256, 10.934], [8.018, 7.908, 15.584], [6.719, 10.214, 6.179], [3.318, 1.574, 5.92], [5.481, 2.404, 7.704], [6.35, 1.77, 12.189], [6.683, 3.262, 14.962], [8.514, 4.124, 6.306], [10.175, 0.378, 10.289], [6.064, 8.851, 5.554], [7.972, 4.73, 12.352], [6.775, 5.756, 11.9], [1.253, 4.799, 8.016], [3.989, 8.666, 12.365], [6.295, 2.417, 21.734], [8.915, 9.473, 19.28], [7.759, 2.415, 23.127], [4.121, 0.387, 15.19], [10.304, 9.58, 17.742], [1.042, 5.918, 21.737], [1.042, 9.422, 21.734], [1.044, 2.421, 21.744], [9.017, 9.431, 21.536], [3.806, 7.671, 23.493], [5.198, 9.605, 17.876], [10.215, 0.712, 19.836], [1.987, 7.447, 16.094], [6.612, 4.163, 23.556], [3.769, 9.432, 21.538], [5.582, 0.718, 13.804], [4.997, 0.712, 19.905], [3.804, 4.169, 23.504], [5.182, 7.666, 22.028], [7.764, 5.914, 23.126], [4.474, 5.5, 17.755], [1.367, 7.67, 23.546], [9.02, 2.418, 21.545], [5.176, 0.668, 22.026], [6.001, 4.169, 18.062], [4.839, 7.633, 19.925], [8.338, 8.047, 12.908], [10.426, 0.67, 22.029], [2.565, 0.531, 19.796], [6.659, 8.296, 16.99], [3.72, 9.365, 19.344], [6.617, 7.665, 23.552], [3.67, 5.924, 19.504], [6.247, 0.83, 18.324], [7.764, 9.419, 23.123], [3.458, 2.325, 19.448], [9.997, 2.454, 17.671], [2.394, 7.466, 19.174], [2.514, 5.918, 23.123], [6.291, 9.417, 21.738], [2.513, 2.419, 23.131], [9.052, 4.169, 23.5], [2.35, 4.252, 19.402], [1.36, 0.668, 23.555], [0.061, 5.971, 17.919], [3.282, 5.691, 14.291], [7.861, 7.802, 18.636], [7.691, 0.566, 19.737], [9.051, 0.667, 23.501], [9.974, 4.137, 19.814], [4.748, 2.313, 17.782], [9.089, 6.072, 19.361], [6.609, 0.668, 23.552], [7.695, 10.186, 17.314], [3.802, 0.67, 23.5], [1.363, 4.172, 23.558], [10.429, 7.67, 22.024], [8.957, 2.308, 19.436], [1.053, 7.906, 17.764], [10.428, 4.167, 22.032], [7.453, 5.189, 18.849], [9.019, 5.92, 21.54], [9.056, 7.672, 23.493], [3.771, 5.915, 21.54], [2.513, 9.422, 23.121], [3.769, 2.422, 21.546], [5.176, 4.164, 22.031], [7.327, 2.574, 18.265], [6.293, 5.913, 21.741], [0.966, 3.979, 17.939], [4.931, 4.094, 19.911], [10.159, 7.825, 19.858], [4.988, 5.206, 13.336], [2.118, 4.286, 16.411], [2.485, 9.51, 17.668], [3.454, 5.994, 16.178], [0.407, 7.7, 13.257], [5.018, 7.618, 16.123], [2.07, 2.153, 17.918], [2.974, 2.166, 15.904], [5.156, 2.822, 14.496], [1.181, 0.468, 18.406], [6.477, 4.345, 16.124], [1.939, 7.003, 14.142], [1.056, 10.115, 13.675], [9.35, 0.892, 16.067], [3.643, 9.058, 15.948], [1.075, 0.972, 15.396], [2.984, 8.634, 13.684], [7.269, 4.205, 13.73]]}, "structure_after_r2SCAN": {"cell_angstrom": [10.5, 10.5, 29.0], "elements": "O O O O Si O Si O O O O O Si O O Si Si Si O Si Si O O O Si O Si O O Si O O O Si O O O O O Si Si O O Si O O O O O Si Si O O O O O O Si Si O Si O O O Si Si O O Si O O Si O Hf Hf O O O O O O O O O O O O Hf O O Hf Hf O O O Hf Hf O O Hf O Hf Hf O Hf Hf Hf Hf O O Hf O Hf O O O O O O O O O O Hf O O O O Hf Hf Hf Hf O O O O Hf O Hf O O Hf O O Dy O O Mg O O O Dy O Mg O Mg Dy Dy Mg O O O", "tags": "010011110010000101000110111100010010000011101100100010111111000110101101212112222211122112221222111211121121112222121111211121222112122222212111111111111111111111", "positions_angstrom": [[7.958, 3.794, 7.802], [6.071, 8.445, 10.186], [5.118, 6.359, 5.502], [9.864, 5.05, 6.252], [2.928, 9.639, 9.731], [0.986, 2.844, 10.057], [4.483, 4.353, 10.28], [4.869, 10.072, 12.424], [9.252, 0.925, 7.954], [0.346, 1.408, 5.821], [4.219, 3.972, 11.769], [6.62, 9.999, 7.816], [1.799, 3.466, 8.765], [5.679, 4.941, 7.591], [5.818, 0.955, 5.643], [8.34, 8.838, 14.253], [1.825, 1.175, 6.498], [6.189, 6.857, 10.763], [1.164, 7.209, 6.709], [4.845, 2.131, 6.194], [5.746, 4.946, 5.958], [6.1, 3.392, 9.89], [8.292, 3.44, 11.23], [1.703, 10.051, 6.504], [0.972, 1.306, 10.698], [5.112, 7.323, 12.166], [9.812, 7.143, 12.359], [9.465, 5.533, 12.493], [5.318, 7.782, 7.832], [0.31, 5.913, 7.283], [3.46, 8.271, 6.157], [2.248, 0.551, 10.038], [8.858, 8.914, 8.983], [5.643, 9.071, 8.765], [3.07, 8.724, 11.066], [2.117, 8.838, 8.583], [7.311, 4.863, 5.494], [4.976, 3.59, 5.442], [1.847, 2.175, 7.786], [2.095, 8.552, 6.984], [9.035, 7.377, 9.491], [7.718, 1.853, 15.147], [7.71, 1.026, 9.97], [9.296, 1.217, 6.324], [9.647, 9.822, 14.429], [3.335, 3.891, 9.244], [4.357, 10.012, 9.083], [9.771, 6.56, 8.309], [7.642, 6.649, 9.848], [6.4, 3.652, 8.275], [5.002, 7.804, 6.232], [8.697, 2.614, 5.748], [10.017, 7.424, 10.781], [8.28, 0.032, 5.775], [1.081, 1.177, 12.286], [7.027, 9.771, 14.211], [5.071, 5.836, 10.034], [8.941, 0.081, 9.29], [7.194, 2.272, 10.874], [8.163, 7.868, 15.535], [6.719, 10.214, 6.179], [3.318, 1.574, 5.92], [5.481, 2.404, 7.704], [6.425, 1.819, 12.156], [6.913, 3.218, 14.91], [8.514, 4.124, 6.306], [10.175, 0.385, 10.284], [6.064, 8.851, 5.554], [8.11, 4.698, 12.264], [6.857, 5.69, 11.893], [1.253, 4.799, 8.016], [4.124, 8.653, 12.34], [6.571, 2.376, 21.67], [9.177, 9.426, 19.23], [8.035, 2.373, 23.062], [4.343, 0.371, 15.153], [10.539, 9.548, 17.673], [1.318, 5.876, 21.673], [1.318, 9.38, 21.669], [1.32, 2.379, 21.679], [9.293, 9.389, 21.472], [4.082, 7.63, 23.428], [5.45, 9.576, 17.856], [10.489, 0.668, 19.776], [2.172, 7.395, 16.048], [6.888, 4.122, 23.492], [4.045, 9.39, 21.473], [5.766, 0.692, 13.755], [5.273, 0.705, 19.846], [4.08, 4.128, 23.439], [5.458, 7.624, 21.963], [8.04, 5.873, 23.061], [4.75, 5.462, 17.692], [1.643, 7.629, 23.481], [9.296, 2.377, 21.48], [5.452, 0.626, 21.962], [6.272, 4.124, 18.004], [5.122, 7.591, 19.854], [8.508, 7.987, 12.873], [10.702, 0.629, 21.964], [2.839, 0.49, 19.73], [6.858, 8.242, 16.987], [3.974, 9.318, 19.28], [6.893, 7.624, 23.488], [3.952, 5.884, 19.443], [6.507, 0.801, 18.257], [8.04, 9.378, 23.058], [3.732, 2.286, 19.386], [10.257, 2.399, 17.614], [2.673, 7.414, 19.102], [2.79, 5.876, 23.058], [6.567, 9.375, 21.673], [2.789, 2.377, 23.067], [9.328, 4.128, 23.435], [2.624, 4.222, 19.337], [1.636, 0.626, 23.491], [0.323, 5.926, 17.871], [3.493, 5.672, 14.265], [8.126, 7.762, 18.601], [7.962, 0.517, 19.657], [9.327, 0.626, 23.437], [10.247, 4.091, 19.754], [5.006, 2.282, 17.71], [9.355, 6.032, 19.305], [6.885, 0.626, 23.487], [7.914, 10.132, 17.226], [4.078, 0.629, 23.435], [1.639, 4.13, 23.493], [10.705, 7.629, 21.96], [9.229, 2.262, 19.376], [1.293, 7.87, 17.727], [10.704, 4.126, 21.967], [7.722, 5.163, 18.773], [9.295, 5.879, 21.476], [9.332, 7.63, 23.429], [4.047, 5.874, 21.476], [2.789, 9.381, 23.057], [4.045, 2.381, 21.481], [5.452, 4.122, 21.967], [7.592, 2.541, 18.225], [6.569, 5.872, 21.676], [1.219, 3.943, 17.898], [5.211, 4.054, 19.847], [10.443, 7.789, 19.784], [5.157, 5.04, 13.325], [2.365, 4.257, 16.373], [2.727, 9.464, 17.615], [3.696, 5.985, 16.14], [0.584, 7.625, 13.194], [5.209, 7.611, 16.106], [2.325, 2.117, 17.87], [3.177, 2.14, 15.858], [5.359, 2.84, 14.452], [1.443, 0.429, 18.343], [6.75, 4.304, 16.069], [2.111, 6.94, 14.111], [1.217, 10.061, 13.64], [9.562, 0.829, 16.044], [3.831, 9.026, 15.846], [1.294, 0.9, 15.358], [3.149, 8.608, 13.68], [7.519, 4.122, 13.668]]}, "notes_on_the_results": {"known_limit": "Where our DFT code holds a lanthanide's 4f shell in the core, it uses pslibrary's PAW files with an added f projector. That projector was set by agreement with VASP, so a repeat in VASP isn't wholly independent. "}, "run_times": ["melt and quench of 2 cells with the learned potential PET-MAD, 64 runs (162 atoms): 2,444 to 7,464 s each on 4 vCPUs (AMD EPYC, Intel Xeon).", "r²SCAN relaxation in our DFT code, 128 runs (162 atoms): 111 to 1,557 s each on 16 vCPUs (AMD EPYC, Intel Xeon).", "HSE06 single point in our DFT code, 4 runs (162 atoms): 434 to 1,188 s each on 16 vCPUs (AMD EPYC, Intel Xeon)."]}